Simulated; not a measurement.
{"formula": "BaMn2As2", "space_group": "I4/mmm", "property": "relaxed structure and ground state", "method": {"name": "vdW-DF3-opt2", "program": "VASP 6.6.1", "in_general": "The crystal is relaxed with density functional theory in VASP, a plane-wave PAW code, using vdW-DF3-opt2, a nonlocal van der Waals functional, with spin. DFT starts from a learned potential's guess (PET-MAD or PET-OMat) where that lies near the starting structure, and from the starting structure too where the guess goes far. A few collinear magnetic orders are tried wherever a moment survives, and the relaxation keeps the starting symmetry unless such an order lowers it. All this is at 0 K, for perfectly ordered crystals, without zero-point energy, spin–orbit coupling or a Hubbard U. VASP gives the energies, forces and stresses, and our own optimiser moves the atoms and the cell, with the stress corrected for the finite cutoff.", "caveats": ["This functional's exchange is a GGA's, which makes a magnetic insulator's gap far too narrow, or closes it. In our test rev-vdW-DF2 gave NiCl₂ 1.0 eV, where HSE06 gave 4.2."]}, "notes": ["This functional's exchange is a GGA's, which makes a magnetic insulator's gap far too narrow, or closes it. In our test rev-vdW-DF2 gave NiCl₂ 1.0 eV, where HSE06 gave 4.2."], "values": {"volume_Å3_per_atom": 21.55, "density_g_per_cm3": 6.12, "formation_energy_eV_per_atom": -0.678, "band_gap_eV": 0.0, "magnetic_order": "antiferromagnetic", "net_spin_moment_μB_per_formula_unit": 0.0, "largest_atomic_spin_moment_μB": 3.22}, "structure": {"cell": {"a": 4.045, "c": 13.167}, "sites": [["Ba", "2a", 0, 0, 0], ["Mn", "4d", 0, 0.5, 0.25], ["As", "4e", 0, 0, 0.3583]], "relaxed_in": "vdW-DF3-opt2", "starting_structure": "a calculated one from the Materials Project", "before_relaxation": {"space_group": "I4/mmm", "cell": {"a": 4.264, "c": 13.381}, "sites": [["Ba", "2a", 0, 0, 0], ["Mn", "4d", 0, 0.5, 0.25], ["As", "4e", 0, 0, 0.3619]]}}, "notes_on_the_results": {"notes": ["Relaxed BaMn₂As₂: space group I4/mmm, 5 atoms in the primitive cell, 21.55 Å³ per atom, 6.12 g/cm³", "Neighbours: Ba has 8 As at 3.41 Å [BaAs₈ cube]. Mn has 4 As at 2.48 Å and 4 Mn at 2.86 Å [MnAs₄ tetrahedron]. As has 4 Mn at 2.48 Å and 4 Ba at 3.41 Å. The shortest Ba–Mn distance is 3.86 Å.", "DFT ends in this structure both from the starting structure and from a learned potential's guess.", "Formation energy: −0.678 eV per atom, from bcc Ba (space group Im-3m), antiferromagnetic fcc Mn (space group Fm-3m, not its usual form) and grey As (space group R-3m).", "Magnetism: antiferromagnetic, with no net moment. Spins are opposed in all of the Mn–Mn pairs at 2.86 Å and in none at 4.05 Å. The spins form alternating (101) layers, 1.9 Å apart. The moments within atomic spheres, whose radii are about 0.4 of each atom's shortest bond and so grow with it, are Mn ±3.22 μB.", "This is the lowest state found from 22 collinear starts. On one structure close to the final one, rougher runs with fewer k-points give the states these energies in meV per Mn, by the share of Mn–Mn pairs that are opposed: this order (all at 2.86 Å and all at 6.58 Å), −314; all at 2.86 Å and none at 6.58 Å, −281; half at 2.86 Å and half at 6.58 Å, −139; half at 2.86 Å and none at 6.58 Å, −137; parallel (2.1 μB on Mn), 0. With each relaxed and with the full k-points, this state lies 183 meV per Mn below parallel spins. The list leaves out further states, from +9.7 up.", "Band gap (vdW-DF3-opt2): none, or under 0.05 eV, as the valence and conduction bands touch or nearly do. They are at most 0.02 eV apart, and the search goes no further. The density of states at the Fermi level, averaged over about 0.1 eV, is 0.05 per eV per atom."]}, "run_times": {"this_calculation": ["VASP, vdW-DF3-opt2 single point, 31 runs: from 38 s (5 atoms, 243 k-points, spin-polarised, light settings) to 4.2 min (5 atoms, 75 k-points, spin-polarised, light settings) on 16 vCPUs, summing to 56 min.", "VASP, vdW-DF3-opt2 single point, 3 runs (20 atoms, spin-polarised): from 3.3 min (64 k-points, light settings) to 12 min (128 k-points) on 32 vCPUs, summing to 20 min.", "The learned potential PET-OMat, finite-difference Hessian to precondition DFT's relaxation, 7 runs: from 8 s to 12 s (both of those: 5 atoms) on 4 vCPUs (Intel Xeon), summing to 72 s.", "VASP, vdW-DF3-opt2 relaxation, 6 runs (spin-polarised): from 98 s (5 atoms, 72 k-points, 3 steps) to 12 min (10 atoms, 128 k-points, 5 steps) on 16 vCPUs, summing to 36 min.", "VASP, vdW-DF3-opt2 relaxation (20 atoms, 64 k-points, spin-polarised, 5 steps): 40 min on 32 vCPUs (Intel Xeon).", "VASP, vdW-DF3-opt2 single point with band energies (5 atoms, 512 k-points, bands at 464 k-points, spin-polarised): 5.7 min on 16 vCPUs (AMD EPYC).", "Together these used 58 vCPU-hours."]}}